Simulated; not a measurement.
{"material": "amorphous PTaO₅ on monolayer WSe₂", "family": "amorphous insulators on monolayer channels", "design": {"channel": "WSe2", "host": "P", "guest": "Ta", "share": 0.5, "nitrogen": 0}, "what": "one cell of amorphous PTaO₅", "formula": "Ta15O75P15", "method": "Quenched from the melt with the learned potential PET-MAD, which also gave the vibrations, and relaxed with its cell in r²SCAN (our DFT code). The gap with vibrations is from one snapshot, so its difference from the gap at rest is noisy. A gap is at Γ. It passes over one filled level for every 20 anions, and up to as many empty ones that are spread over fewer than ten atoms. The optical permittivity is from r²SCAN in VASP.", "check_against_measurements": {"summary": "This method failed its check, against 20 barriers for holes by photoemission on MoS₂ and WS₂ of one or more layers. A change of insulator was 1.31 eV off (root mean square), where 0.5 was allowed and predicting no change gives 1.28. The values were 1.0 eV off, and the worst, one each of TiO₂ and ZnO, 2.5 eV. Three changes of channel on silica were 0.95 eV off, against 0.57. Six conduction edges by internal photoemission were from 0.4 eV too low to 1.4 eV too high. These figures are from before hydrogen was tethered to the anions in the melt. The channel's gap, which the barrier for electrons subtracts, is unchecked, as are the density, the permittivity and the bonds.", "properties": {}}, "caveats": ["By our own rule, a cell is partly crystallised if its cations' strongest Bragg peak is over half a perfect crystal's. Glassy ones have 0.15 to 0.4 of it, and some lie between.", "The hybrid's gaps of these glasses can miss those of real films by about 2 eV either way. Silica's is 9.9 eV against a measured 8.9 (Afanas'ev and Stesmans, 2000)."], "quench_ps": 14.1, "partly_crystallised": false, "density_g_cm3": 4.337, "optical_permittivity_zz": 2.843, "gap_ev": {"r2scan": 3.865, "hse06": 4.958, "dielectric_dependent_pbe0": 6.576, "dielectric_dependent_pbe0_with_vibrations": 6.259}, "cations": {"P": {"anions_around": 4.0, "median_bond_angstrom": 1.542}, "Ta": {"anions_around": 5.733, "median_bond_angstrom": 1.97}}, "largest_force_left_ev_angstrom": 0.045, "structure_from_learned_potential": {"lattice_angstrom": [[11.931, 0.0, 0.0], [0.0, 11.931, 0.0], [0.0, 0.0, 11.931]], "sites_fractional": [["O", 0.9243, 0.5903, 0.1129], ["P", 0.5599, 0.9692, 0.7452], ["Ta", 0.5972, 0.183, 0.7049], ["O", 0.7256, 0.648, 0.0865], ["P", 0.8941, 0.7946, 0.9088], ["P", 0.7737, 0.3672, 0.7476], ["O", 0.9054, 0.1878, 0.2387], ["O", 0.5322, 0.6353, 0.7062], ["O", 0.3931, 0.8232, 0.6598], ["O", 0.4592, 0.9467, 0.8198], ["O", 0.1415, 0.4807, 0.1586], ["O", 0.6253, 0.1854, 0.0068], ["O", 0.7828, 0.0614, 0.08], ["Ta", 0.5208, 0.4781, 0.6822], ["O", 0.0178, 0.4384, 0.9619], ["O", 0.8783, 0.7937, 0.049], ["P", 0.929, 0.3484, 0.9485], ["Ta", 0.1533, 0.4309, 0.4954], ["P", 0.0273, 0.1446, 0.2213], ["P", 0.8079, 0.2523, 0.5304], ["O", 0.6947, 0.2245, 0.1961], ["O", 0.1033, 0.1524, 0.683], ["O", 0.6884, 0.4581, 0.7275], ["O", 0.9921, 0.8369, 0.3574], ["O", 0.2187, 0.5126, 0.8395], ["P", 0.928, 0.7432, 0.4212], ["Ta", 0.1445, 0.2291, 0.8478], ["O", 0.8336, 0.344, 0.6298], ["O", 0.2932, 0.0414, 0.6662], ["O", 0.3468, 0.4856, 0.0253], ["O", 0.3949, 0.113, 0.2397], ["O", 0.2231, 0.3281, 0.7365], ["O", 0.7239, 0.4548, 0.2227], ["O", 0.7235, 0.2567, 0.7872], ["O", 0.1356, 0.9355, 0.7173], ["Ta", 0.2979, 0.8985, 0.7724], ["O", 0.1615, 0.5014, 0.6385], ["Ta", 0.371, 0.7711, 0.1892], ["Ta", 0.5221, 0.7542, 0.6012], ["O", 0.6695, 0.6694, 0.327], ["O", 0.0173, 0.3491, 0.5071], ["O", 0.3029, 0.4561, 0.4362], ["O", 0.0784, 0.1801, 0.3419], ["Ta", 0.4145, 0.5568, 0.4026], ["Ta", 0.0743, 0.1946, 0.4956], ["O", 0.4551, 0.3093, 0.0214], ["O", 0.0861, 0.1938, 0.1257], ["O", 0.6473, 0.0463, 0.8], ["O", 0.5142, 0.7008, 0.168], ["Ta", 0.1729, 0.7799, 0.9522], ["O", 0.3584, 0.4791, 0.686], ["O", 0.1008, 0.5278, 0.3868], ["O", 0.1055, 0.865, 0.0765], ["O", 0.5157, 0.5022, 0.295], ["O", 0.2503, 0.8634, 0.2669], ["P", 0.501, 0.1969, 0.972], ["O", 0.8519, 0.3335, 0.0458], ["P", 0.8452, 0.6645, 0.0501], ["Ta", 0.028, 0.5614, 0.2476], ["O", 0.1295, 0.0385, 0.5242], ["O", 0.9451, 0.4149, 0.2591], ["O", 0.5209, 0.0535, 0.6474], ["Ta", 0.0996, 0.864, 0.2315], ["O", 0.4904, 0.4514, 0.867], ["O", 0.8144, 0.8612, 0.8464], ["O", 0.5212, 0.3101, 0.6678], ["O", 0.5924, 0.8278, 0.4539], ["O", 0.5165, 0.488, 0.5304], ["O", 0.4356, 0.1003, 0.0291], ["O", 0.4927, 0.1976, 0.8473], ["P", 0.4542, 0.0468, 0.157], ["O", 0.1363, 0.6286, 0.9871], ["Ta", 0.6162, 0.5783, 0.1974], ["O", 0.8604, 0.403, 0.8369], ["O", 0.2016, 0.3228, 0.9596], ["O", 0.0952, 0.7011, 0.2234], ["O", 0.588, 0.0492, 0.1637], ["O", 0.2084, 0.2756, 0.5013], ["O", 0.3417, 0.6511, 0.2946], ["O", 0.4318, 0.9214, 0.145], ["O", 0.8609, 0.6574, 0.918], ["O", 0.9825, 0.2424, 0.8964], ["O", 0.5516, 0.4916, 0.0654], ["Ta", 0.1779, 0.4771, 0.0069], ["P", 0.6862, 0.1252, 0.1151], ["P", 0.6848, 0.7394, 0.4352], ["O", 0.4252, 0.682, 0.4968], ["O", 0.7894, 0.3102, 0.4176], ["O", 0.0189, 0.8012, 0.8859], ["O", 0.2734, 0.9078, 0.9275], ["O", 0.9132, 0.6434, 0.3372], ["O", 0.2294, 0.7564, 0.8002], ["O", 0.9681, 0.7122, 0.5321], ["P", 0.1659, 0.0396, 0.6492], ["P", 0.242, 0.4554, 0.732], ["O", 0.3002, 0.736, 0.0623], ["O", 0.0336, 0.0155, 0.2333], ["P", 0.4619, 0.4429, 0.989], ["O", 0.2166, 0.1077, 0.8756], ["Ta", 0.8179, 0.3298, 0.2465], ["O", 0.6105, 0.866, 0.6908], ["O", 0.905, 0.1699, 0.5277], ["O", 0.8013, 0.7982, 0.4237], ["O", 0.701, 0.1937, 0.5724], ["O", 0.6727, 0.6691, 0.5412]]}, "structure_after_r2scan": {"lattice_angstrom": [[12.229, 0.438, 0.365], [0.438, 12.002, 0.134], [0.365, 0.134, 11.449]], "sites_fractional": [["O", 0.9159, 0.6021, 0.1112], ["P", 0.563, 0.9659, 0.7483], ["Ta", 0.6157, 0.175, 0.7132], ["O", 0.7253, 0.6526, 0.0549], ["P", 0.9137, 0.7964, 0.8863], ["P", 0.7758, 0.3601, 0.7483], ["O", 0.9031, 0.1864, 0.2166], ["O", 0.5296, 0.6297, 0.7125], ["O", 0.399, 0.8381, 0.6662], ["O", 0.4584, 0.9556, 0.8276], ["O", 0.118, 0.4632, 0.1561], ["O", 0.6222, 0.155, 0.0397], ["O", 0.7256, 0.019, 0.1773], ["Ta", 0.5272, 0.4746, 0.6875], ["O", 0.0216, 0.4412, 0.9452], ["O", 0.8697, 0.8001, 0.0289], ["P", 0.9424, 0.3513, 0.9335], ["Ta", 0.1654, 0.4228, 0.485], ["P", 0.0246, 0.1373, 0.2068], ["P", 0.8154, 0.2471, 0.5218], ["O", 0.6843, 0.2302, 0.2201], ["O", 0.1227, 0.1597, 0.6656], ["O", 0.6876, 0.4535, 0.7372], ["O", 0.9766, 0.8308, 0.3745], ["O", 0.2203, 0.5095, 0.8335], ["P", 0.9038, 0.7457, 0.4388], ["Ta", 0.1672, 0.2257, 0.8371], ["O", 0.8305, 0.3388, 0.6212], ["O", 0.3059, 0.0379, 0.6356], ["O", 0.3376, 0.4732, 0.0368], ["O", 0.3228, 0.1109, 0.2566], ["O", 0.2331, 0.329, 0.7196], ["O", 0.7201, 0.4552, 0.1885], ["O", 0.7335, 0.2508, 0.7962], ["O", 0.1493, 0.9495, 0.715], ["Ta", 0.3029, 0.9234, 0.785], ["O", 0.1737, 0.5069, 0.6267], ["Ta", 0.3702, 0.7817, 0.1939], ["Ta", 0.5175, 0.7532, 0.6033], ["O", 0.6753, 0.675, 0.3032], ["O", 0.0395, 0.3442, 0.5381], ["O", 0.3153, 0.459, 0.436], ["O", 0.0705, 0.1935, 0.3166], ["Ta", 0.4223, 0.558, 0.4144], ["Ta", 0.0856, 0.1981, 0.4781], ["O", 0.4759, 0.3132, 0.045], ["O", 0.0838, 0.1614, 0.095], ["O", 0.6502, 0.027, 0.8076], ["O", 0.5138, 0.713, 0.1545], ["Ta", 0.1811, 0.7812, 0.959], ["O", 0.3672, 0.4737, 0.6769], ["O", 0.0976, 0.512, 0.3785], ["O", 0.0885, 0.8614, 0.082], ["O", 0.5264, 0.5171, 0.2927], ["O", 0.2317, 0.858, 0.2716], ["P", 0.5083, 0.1935, 0.9959], ["O", 0.8671, 0.3325, 0.0398], ["P", 0.8447, 0.6724, 0.0314], ["Ta", 0.01, 0.5612, 0.2492], ["O", 0.1419, 0.0396, 0.5046], ["O", 0.9241, 0.4203, 0.2638], ["O", 0.5348, 0.0596, 0.6508], ["Ta", 0.0858, 0.8573, 0.2425], ["O", 0.4791, 0.441, 0.8661], ["O", 0.8493, 0.8684, 0.8101], ["O", 0.544, 0.3063, 0.6728], ["O", 0.5742, 0.8219, 0.4409], ["O", 0.5304, 0.4843, 0.5276], ["O", 0.4251, 0.1143, 0.0534], ["O", 0.5108, 0.1964, 0.866], ["P", 0.418, 0.0623, 0.1899], ["O", 0.1522, 0.6271, 0.9992], ["Ta", 0.6163, 0.5865, 0.1775], ["O", 0.8645, 0.3984, 0.8276], ["O", 0.2127, 0.314, 0.9518], ["O", 0.0801, 0.693, 0.2296], ["O", 0.5308, 0.1025, 0.2326], ["O", 0.2163, 0.2714, 0.4478], ["O", 0.3539, 0.6642, 0.3054], ["O", 0.4304, 0.9353, 0.1746], ["O", 0.8832, 0.6619, 0.8969], ["O", 0.0043, 0.2473, 0.8775], ["O", 0.5375, 0.5065, 0.0557], ["Ta", 0.1765, 0.4719, 0.0046], ["P", 0.6528, 0.1195, 0.1757], ["P", 0.6746, 0.7378, 0.419], ["O", 0.4178, 0.6777, 0.5165], ["O", 0.7864, 0.3071, 0.4096], ["O", 0.0375, 0.795, 0.8794], ["O", 0.2591, 0.9185, 0.9468], ["O", 0.906, 0.6392, 0.361], ["O", 0.2518, 0.7726, 0.8072], ["O", 0.9211, 0.723, 0.5616], ["P", 0.1823, 0.0425, 0.6299], ["P", 0.2502, 0.4563, 0.7193], ["O", 0.3047, 0.7394, 0.0673], ["O", 0.0264, 0.0134, 0.2482], ["P", 0.4565, 0.4411, 0.9963], ["O", 0.2508, 0.1003, 0.8448], ["Ta", 0.8172, 0.3312, 0.2264], ["O", 0.6073, 0.8575, 0.6917], ["O", 0.9213, 0.1741, 0.5108], ["O", 0.7815, 0.8024, 0.4136], ["O", 0.7231, 0.1784, 0.5763], ["O", 0.6661, 0.6627, 0.5272]]}, "run_times": ["r²SCAN and HSE06 on the channel in our DFT code, 2 runs (3 to 12 atoms): 24 to 45 s each on 16 vCPUs (AMD EPYC, Intel Xeon).", "melt, quench and vibrations of the glass with PET-MAD, 6 runs (105 atoms): 805 to 1,474 s each on 4 vCPUs (AMD EPYC, Intel Xeon).", "r²SCAN relaxation of the glass in our DFT code, 6 runs (105 atoms): 225 to 546 s each on 16 vCPUs (AMD EPYC, Intel Xeon).", "levels of the glass in our DFT code, once with HSE06 and twice with dielectric-dependent PBE0, 6 runs (105 atoms): 241 to 330 s each on 16 vCPUs (AMD EPYC).", "melt and quench of the film with PET-MAD, 16 runs (138 atoms): 1,509 to 2,746 s each on 4 vCPUs (AMD EPYC).", "relaxation of the sheet on the film with PET-MAD and D3, 16 runs (174 atoms): 357 to 805 s each on 4 vCPUs (AMD EPYC, Intel Xeon).", "r²SCAN+rVV10 relaxation of the stack in our DFT code, 16 runs (174 atoms): 94 to 498 s each on 16 vCPUs (AMD EPYC, Intel Xeon)."]}